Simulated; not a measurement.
{"formula": "Y2CoZn", "space_group": "Amm2", "property": "Bader charges", "method": {"name": "r²SCAN, with Bader's analysis of the density", "program": "our DFT code", "known_error": "In our tests on over 100 crystals, our DFT code's and VASP's mean charges of an element differed by 0.01 e in the median, and by about 0.3 e at most, in perchlorates, where our DFT code's match a calculation with all the electrons."}, "notes": ["A Bader charge is not an oxidation state: in a salt it's usually smaller, and in an alloy it also counts how the atoms share the space.", "Our own script averages the atoms' charges, and gives any maximum of the density on a bond between two like atoms of a non-metal or metalloid to those atoms.", "Electrons between the atoms, as in an electride, count as an atom's unless the density has a maximum there.", "The remaining notes are on the crystal's structure and ground state.", "r²SCAN puts the magnetic metals Cr, Fe and Co too low in energy beside many of their compounds, so one that has been made can seem unstable, most of all where that element is among its competing phases.", "r²SCAN can give a metal moments that are too large, or that the real one lacks, and can choose the wrong order."], "caution": "The crystal's structure or ground state is in some doubt; see the notes after the results.", "structure": {"cell": {"a": 4.389, "b": 3.812, "c": 10.504}, "sites": [["Y", "2a", 0, 0, 0], ["Y", "2b", 0.5, 0, 0.2846], ["Co", "2a", 0, 0, 0.7102], ["Zn", "2b", 0.5, 0, 0.576]], "relaxed_in": "r²SCAN", "starting_structure": "a calculated one from the Alexandria database"}, "values": {"mean_charges_e": {"Y": 1.44, "Co": -1.58, "Zn": -1.31}, "mean_basin_volumes_Å3": {"Y": 18.1, "Co": 26.6, "Zn": 25.2}}, "ground_state": {"method": "r²SCAN", "program": "our DFT code", "energy_above_hull_meV_per_atom": 75, "magnetic_order": "antiferromagnetic", "kind_of_order_is_decided_in_this_method": false}, "notes_on_the_results": {"notes": ["The remaining notes are on the crystal's structure and ground state.", "Another structure of this formula, one built by analogy in space group Fm-3m, lies 51 meV per atom below the crystal.", "The magnetic order is undecided, since the lowest states are too close to rank with confidence.", "Against the structure on which the magnetic orders were first compared, the lowest one's relaxation strains the crystal by up to 2.8%."]}, "run_times": {"this_property": ["Our DFT code, r²SCAN single point with Bader charges (8 atoms, 1,280 k-points, spin-polarised): 34 s on 16 vCPUs (AMD EPYC)."]}}